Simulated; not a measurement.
{"material": "amorphous SiO₂/largely crystalline HfO₂ with an oxide layer of 50% V and 50% W", "family": "dipole layers between amorphous silica and largely crystalline hafnia", "design": {"dopant": "V", "codopant": "W", "share": 50}, "added_cations_1e14_per_cm2": {"V": 3.63, "W": 3.63}, "method": "Learned potentials made this structure. NEP89 quenched the two films, and PET-MAD relaxed them, and then, with every mass set to 25 u, melted the middle of the stack at 5000 K, held it at 3200 K for 4.5 ps, cooled it to 1400 K in 9 ps and then to 100 K, and relaxed it. r²SCAN at 500 eV (PAW, Γ point, dipole correction) then relaxed it for up to 12 steps, towards 0.12 eV/Å. Atoms tagged 0 stayed where the potentials put them, and those tagged 2 moved as one body. The undoped stacks' and crystalline oxides' values were calculated beforehand in the DFT code, with the same PAW files. A threshold shift is the vacuum step of a blank, which is the same stack with a layer of HfO₂, less this stack's. Each film's order is measured by the strongest Bragg peak of its outermost 12 cations, which is 1 in a perfect crystal. With only that many atoms, even a glass has a sizeable peak by chance. They are mostly atoms that are held during the melt, so either film can be less ordered nearer the layer. A cell counts only if a chain of bonds to oxygen joins the silica to the hafnia. By our own rule, a bond is within 1.25 times the sum of two covalent radii, or 3.1 Å for Ag, Cd, Hg, Tl, Pb, Bi and Po. This test wasn't applied to the blank's cells, or to those of the check against measurements.", "check_against_measurements": "This method missed its check: for six elements, differences between mean shifts were 0.32 V off, where 0.25 was allowed and predicting no change gives 0.44. That supports a large change's direction, and not its size. The other quantities are unchecked. No measured shift was compared for V. No measured shift was compared for W.", "limits": "There is no silicon channel, gate metal or fixed charge, and the layer was put at the interface by hand. The potentials have no explicit long-range electrostatics. PET-MAD's energies favour large dipoles more than r²SCAN's do, so it probably exaggerates differences between layers. The slab's free faces can set its gap. The melt's height is fixed by an assumed volume for each oxide, which the added thickness mostly repeats.", "zero_of_the_shifts": "The blank only adds HfO₂ to HfO₂, which should shift nothing, yet its vacuum step lies 0.26 ± 0.05 V from that of the stack with no layer, for an unknown cause. So the zero of these shifts is unsure by about that much, and those from the blank were mostly more negative than the measured ones. This layer's mean shift is negative from the blank and positive from the stack with no layer, so the calculation doesn't show which way it moves a threshold.", "threshold_shift_of_all_cells_V": {"mean": -0.227, "standard_error": 0.069, "cells": 107, "mean_from_the_stack_with_no_layer": 0.031}, "r2SCAN": {"vacuum_step_hafnia_less_silica_eV": -1.735, "slab_gap_eV": 2.094, "highest_filled_state_shares": {"O": 0.95, "Si": 0.0, "Hf": 0.05, "W": 0.0, "V": 0.0}, "lowest_empty_state_shares": {"O": 0.25, "Si": 0.0, "Hf": 0.03, "W": 0.0, "V": 0.71}, "threshold_shift_V": 0.633, "largest_force_left_eV_per_angstrom": 0.111, "dopants": {"V": {"effective_coordination_number": 4.22, "oxygen_bond_angstrom": 1.761, "share_of_its_oxygens_on_Si": 0.21, "share_of_its_oxygens_on_Hf": 0.58}, "W": {"effective_coordination_number": 4.17, "oxygen_bond_angstrom": 1.814, "share_of_its_oxygens_on_Si": 0.24, "share_of_its_oxygens_on_Hf": 0.47}}, "strongest_Bragg_peak_of_the_outermost": {"Hf": 1.0, "Si": 0.85}, "fewest_bonds_to_cut_to_part_the_films": 3, "Si_O_Si_bridges": 43, "oxygens_on_one_Si": 10, "O_O_bonds": 0}, "structure_from_the_learned_potentials": {"cell_angstrom": [10.5, 10.5, 30.0], "elements": "O Si O Si O O Si Si O Si O Si O O O O Si O O O O Si Si O O O Si O O O O O Si O O O O Si O O O O Si O O Si Si Si O O O Si O O Si O O O O O O Si Si O O O O O Si Si Si Si O O O O O Hf O Hf O Hf O O O O Hf O O O Hf O O O Hf Hf O O O O O Hf O O O Hf O O O O O Hf Hf Hf Hf Hf Hf O O Hf O O O O Hf Hf O Hf O O Hf O Hf O O O O Hf Hf Hf O O O O O W O O V O W W O O O O O O V O O O O O O O W O O V V O O O", "tags": "110001111000001110101000011001101010100010010100000011001001111111111100121211121111221212211211111221221222122112122122212212122222111122121211111111111111111111111111111111", "positions_angstrom": [[1.032, 7.647, 12.794], [6.805, 2.322, 11.03], [5.775, 4.204, 5.355], [0.482, 7.724, 5.998], [7.397, 4.171, 7.365], [2.815, 3.555, 9.695], [5.59, 10.306, 10.717], [2.357, 8.462, 12.326], [4.059, 4.387, 11.81], [7.151, 4.893, 5.918], [1.87, 5.605, 8.233], [2.647, 4.184, 8.244], [4.549, 8.046, 6.256], [10.038, 4.964, 7.229], [7.013, 2.687, 9.46], [6.257, 5.257, 10.345], [6.254, 6.707, 9.655], [0.224, 9.252, 5.454], [7.636, 7.564, 9.406], [6.677, 8.81, 7.369], [5.508, 1.369, 11.086], [1.114, 0.074, 5.906], [10.056, 5.0, 5.598], [2.691, 8.866, 8.159], [0.391, 0.531, 7.274], [1.434, 4.615, 11.631], [2.726, 3.667, 11.294], [0.072, 7.45, 7.574], [1.223, 1.496, 5.125], [10.298, 5.782, 9.76], [0.224, 1.196, 11.945], [8.544, 4.627, 5.094], [2.855, 9.428, 9.651], [0.797, 4.043, 5.118], [2.596, 2.155, 11.866], [3.434, 2.932, 5.409], [6.908, 10.086, 9.784], [5.918, 7.465, 6.887], [4.088, 4.281, 7.508], [10.306, 6.548, 5.116], [3.519, 7.767, 13.211], [8.363, 1.619, 7.459], [0.286, 5.98, 8.254], [9.716, 3.463, 10.915], [2.669, 10.062, 5.96], [1.429, 5.76, 15.872], [9.507, 0.617, 8.082], [7.537, 9.067, 8.714], [5.611, 6.534, 8.179], [2.092, 7.518, 5.946], [8.942, 9.605, 8.187], [4.738, 3.371, 6.312], [8.125, 1.542, 11.56], [9.83, 1.24, 9.525], [7.131, 2.637, 7.849], [1.788, 3.089, 7.371], [9.606, 5.862, 12.141], [5.706, 2.26, 7.082], [6.842, 6.506, 5.95], [6.529, 3.523, 12.076], [4.37, 9.93, 9.756], [9.598, 1.839, 10.987], [5.618, 4.826, 11.798], [5.417, 7.566, 10.759], [8.705, 0.268, 17.127], [2.558, 8.242, 10.735], [2.216, 10.063, 12.603], [1.931, 0.198, 10.1], [1.755, 0.785, 11.621], [10.42, 4.884, 11.11], [1.808, 2.898, 5.734], [3.081, 8.616, 6.594], [0.164, 5.51, 14.954], [1.978, 9.02, 24.902], [4.178, 0.759, 18.494], [5.479, 9.018, 24.898], [4.516, 8.54, 20.217], [0.153, 6.92, 20.712], [9.055, 5.546, 21.26], [3.729, 2.621, 24.464], [1.857, 7.825, 21.013], [5.505, 4.052, 19.761], [5.739, 8.237, 14.339], [7.371, 5.054, 19.465], [3.732, 4.09, 23.073], [7.231, 4.089, 23.082], [9.254, 4.178, 18.954], [1.987, 6.577, 24.847], [7.275, 0.123, 19.108], [0.228, 4.093, 23.086], [7.228, 2.616, 24.469], [8.922, 8.038, 20.616], [5.283, 0.297, 21.04], [8.978, 6.576, 24.854], [6.964, 6.227, 17.476], [10.423, 1.546, 20.767], [8.967, 5.562, 17.545], [10.322, 0.292, 19.2], [5.031, 6.759, 16.493], [1.982, 3.769, 24.894], [7.233, 1.364, 22.883], [3.527, 6.851, 20.722], [3.737, 6.619, 22.888], [0.221, 1.367, 22.888], [0.131, 8.15, 18.849], [5.481, 5.208, 23.37], [0.226, 9.339, 23.088], [7.232, 6.617, 22.892], [5.814, 2.898, 21.249], [3.727, 9.338, 23.082], [8.977, 3.768, 24.902], [0.021, 1.3, 17.543], [9.24, 6.782, 15.738], [3.73, 7.87, 24.475], [3.792, 5.171, 17.207], [0.228, 7.872, 24.482], [8.979, 5.209, 23.378], [4.072, 3.262, 16.306], [5.48, 1.325, 24.834], [7.229, 7.869, 24.478], [3.728, 1.364, 22.882], [8.891, 0.311, 21.328], [7.231, 9.336, 23.084], [5.48, 6.574, 24.848], [8.618, 9.058, 18.747], [0.227, 2.621, 24.472], [6.72, 2.498, 18.969], [5.48, 10.452, 23.365], [0.231, 6.619, 22.896], [8.977, 9.02, 24.906], [1.977, 10.456, 23.371], [5.476, 3.767, 24.895], [7.405, 6.624, 20.778], [2.632, 9.174, 18.546], [0.491, 2.816, 18.995], [8.86, 2.747, 20.531], [1.977, 1.329, 24.839], [8.977, 10.456, 23.372], [7.156, 1.472, 20.774], [1.982, 5.209, 23.372], [7.479, 6.094, 15.546], [8.975, 1.326, 24.845], [1.792, 4.693, 17.01], [5.425, 5.719, 21.077], [9.334, 8.173, 14.212], [3.881, 10.212, 19.98], [1.033, 7.228, 16.544], [5.614, 9.56, 12.154], [6.012, 7.826, 12.48], [2.213, 5.215, 21.18], [3.801, 1.556, 16.687], [4.188, 7.608, 15.021], [6.092, 1.312, 16.719], [0.445, 5.223, 19.517], [2.009, 1.609, 16.983], [2.433, 0.116, 20.917], [8.892, 2.652, 17.542], [1.699, 2.758, 21.097], [1.307, 8.639, 17.655], [7.635, 7.744, 12.302], [3.52, 6.233, 18.861], [2.98, 6.01, 15.284], [9.723, 8.933, 11.328], [3.316, 8.81, 15.849], [0.638, 9.896, 16.807], [6.987, 7.642, 19.041], [9.691, 7.702, 12.512], [3.437, 3.687, 19.2], [5.662, 4.674, 17.761], [1.864, 3.93, 19.946], [7.402, 1.368, 17.708], [5.718, 6.043, 12.859], [3.91, 0.743, 15.21], [8.454, 8.079, 17.066]]}, "structure_after_r2SCAN": {"cell_angstrom": [10.5, 10.5, 30.0], "elements": "O Si O Si O O Si Si O Si O Si O O O O Si O O O O Si Si O O O Si O O O O O Si O O O O Si O O O O Si O O Si Si Si O O O Si O O Si O O O O O O Si Si O O O O O Si Si Si Si O O O O O Hf O Hf O Hf O O O O Hf O O O Hf O O O Hf Hf O O O O O Hf O O O Hf O O O O O Hf Hf Hf Hf Hf Hf O O Hf O O O O Hf Hf O Hf O O Hf O Hf O O O O Hf Hf Hf O O O O O W O O V O W W O O O O O O V O O O O O O O W O O V V O O O", "tags": "110001111000001110101000011001101010100010010100000011001001111111111100121211121111221212211211111221221222122112122122212212122222111122121211111111111111111111111111111111", "positions_angstrom": [[1.059, 7.634, 12.768], [6.815, 2.336, 11.035], [5.775, 4.204, 5.355], [0.482, 7.724, 5.998], [7.397, 4.171, 7.365], [2.809, 3.551, 9.693], [5.61, 10.313, 10.726], [2.379, 8.485, 12.349], [4.06, 4.396, 11.805], [7.151, 4.893, 5.918], [1.87, 5.605, 8.233], [2.647, 4.184, 8.244], [4.549, 8.046, 6.256], [10.038, 4.964, 7.229], [7.012, 2.698, 9.463], [6.251, 5.269, 10.36], [6.262, 6.706, 9.65], [0.224, 9.252, 5.454], [7.639, 7.562, 9.402], [6.677, 8.81, 7.369], [5.526, 1.374, 11.1], [1.114, 0.074, 5.906], [10.056, 5.0, 5.598], [2.691, 8.866, 8.159], [0.391, 0.531, 7.274], [1.442, 4.62, 11.631], [2.729, 3.672, 11.29], [0.072, 7.45, 7.574], [1.223, 1.496, 5.125], [10.302, 5.79, 9.763], [0.235, 1.215, 11.934], [8.544, 4.627, 5.094], [2.877, 9.433, 9.652], [0.797, 4.043, 5.118], [2.609, 2.164, 11.872], [3.434, 2.932, 5.409], [6.925, 10.084, 9.794], [5.918, 7.465, 6.887], [4.088, 4.281, 7.508], [10.306, 6.548, 5.116], [3.527, 7.851, 13.293], [8.363, 1.619, 7.459], [0.286, 5.98, 8.254], [9.723, 3.478, 10.913], [2.669, 10.062, 5.96], [1.528, 5.811, 15.936], [9.507, 0.617, 8.082], [7.537, 9.067, 8.714], [5.611, 6.534, 8.179], [2.092, 7.518, 5.946], [8.942, 9.605, 8.187], [4.738, 3.371, 6.312], [8.138, 1.561, 11.563], [9.836, 1.252, 9.519], [7.131, 2.637, 7.849], [1.788, 3.089, 7.371], [9.634, 5.874, 12.157], [5.706, 2.26, 7.082], [6.842, 6.506, 5.95], [6.536, 3.536, 12.086], [4.396, 9.932, 9.759], [9.608, 1.855, 10.978], [5.616, 4.836, 11.814], [5.438, 7.569, 10.767], [8.799, 0.337, 17.172], [2.612, 8.261, 10.762], [2.205, 10.083, 12.621], [1.953, 0.201, 10.106], [1.765, 0.798, 11.62], [10.429, 4.899, 11.115], [1.808, 2.898, 5.734], [3.081, 8.616, 6.594], [0.252, 5.566, 15.031], [2.079, 9.109, 24.997], [4.288, 0.799, 18.616], [5.579, 9.107, 24.993], [4.615, 8.596, 20.334], [0.277, 6.96, 20.81], [9.154, 5.621, 21.366], [3.83, 2.71, 24.559], [1.961, 7.899, 21.096], [5.623, 4.116, 19.85], [5.828, 8.249, 14.337], [7.479, 5.13, 19.566], [3.832, 4.179, 23.168], [7.332, 4.178, 23.177], [9.34, 4.217, 19.03], [2.088, 6.666, 24.941], [7.416, 0.194, 19.197], [0.329, 4.182, 23.18], [7.329, 2.705, 24.564], [9.045, 8.093, 20.703], [5.402, 0.357, 21.146], [9.079, 6.665, 24.948], [7.066, 6.302, 17.559], [10.548, 1.59, 20.849], [9.042, 5.588, 17.617], [10.397, 0.344, 19.268], [5.134, 6.816, 16.538], [2.083, 3.858, 24.989], [7.334, 1.453, 22.977], [3.624, 6.911, 20.802], [3.838, 6.707, 22.983], [0.322, 1.456, 22.982], [0.258, 8.18, 18.948], [5.582, 5.296, 23.465], [0.327, 9.428, 23.183], [7.332, 6.706, 22.986], [5.924, 2.962, 21.329], [3.828, 9.427, 23.176], [9.078, 3.857, 24.997], [0.168, 1.349, 17.614], [9.334, 6.852, 15.792], [3.831, 7.958, 24.57], [3.893, 5.241, 17.269], [0.329, 7.961, 24.576], [9.08, 5.298, 23.473], [4.183, 3.325, 16.41], [5.581, 1.414, 24.929], [7.33, 7.958, 24.573], [3.828, 1.452, 22.977], [9.004, 0.382, 21.419], [7.332, 9.425, 23.179], [5.581, 6.663, 24.942], [8.76, 9.109, 18.847], [0.328, 2.71, 24.567], [6.877, 2.585, 19.044], [5.58, 10.541, 23.46], [0.332, 6.708, 22.991], [9.078, 9.109, 25.001], [2.078, 10.545, 23.466], [5.577, 3.855, 24.99], [7.513, 6.699, 20.87], [2.746, 9.216, 18.644], [0.626, 2.854, 19.084], [8.994, 2.813, 20.644], [2.078, 1.418, 24.934], [9.078, 10.545, 23.467], [7.283, 1.556, 20.86], [2.083, 5.298, 23.467], [7.574, 6.174, 15.623], [9.076, 1.414, 24.94], [1.905, 4.746, 17.071], [5.521, 5.785, 21.164], [9.373, 8.206, 14.22], [3.992, 10.281, 20.097], [1.152, 7.28, 16.62], [5.647, 9.559, 12.163], [6.052, 7.828, 12.463], [2.254, 5.318, 21.273], [3.97, 1.604, 16.755], [4.282, 7.658, 15.059], [6.141, 1.343, 16.864], [0.53, 5.256, 19.588], [2.178, 1.602, 17.115], [2.52, 0.201, 20.999], [9.024, 2.674, 17.647], [1.787, 2.848, 21.219], [1.429, 8.674, 17.756], [7.669, 7.699, 12.277], [3.602, 6.292, 18.935], [3.068, 6.073, 15.332], [9.74, 8.972, 11.359], [3.484, 8.892, 15.916], [0.737, 9.928, 16.918], [7.109, 7.718, 19.123], [9.718, 7.723, 12.521], [3.532, 3.75, 19.325], [5.764, 4.757, 17.855], [1.951, 3.991, 20.043], [7.52, 1.402, 17.788], [5.698, 6.054, 12.878], [4.031, 0.861, 15.24], [8.622, 8.136, 17.16]]}, "notes_on_the_results": {"note": "This is one small cell. Its step scatters from cell to cell by 0.6 to 1.2 V, depending on the layer, so only the mean of many is a prediction. A state's shares are as the DFT code divides it among the atoms, and another division would give other shares. In 26 of the 107 cells in the mean, cutting 3 bonds or fewer would part the two films. The other 81 have a mean shift of −0.27 ± 0.08 V."}, "run_times": ["melt and quench of 2 cells with the learned potential PET-MAD, 64 runs (174 atoms): 2,150 to 5,982 s each on 4 vCPUs (AMD EPYC, Intel Xeon).", "r²SCAN relaxation, 128 runs (174 atoms): 134 to 1,128 s each on 16 vCPUs (AMD EPYC, Intel Xeon).", "HSE06 single point (174 atoms): 727 s on 16 vCPUs (AMD EPYC)."]}